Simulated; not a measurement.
{"formula": "Y2O2(SeO4)", "space_group": "I4_1/acd", "property": "electronic permittivity and Born charges", "method": {"name": "HSE06 perturbation theory, with the ions held, on the structure from r²SCAN", "program": "dft", "known_error": "In our tests of HSE06 on 19 crystals without moments, the electronic permittivity was typically 2% from the measured one, and at worst 35% too low."}, "notes": ["The indices and the reflectance, at normal incidence, hold well below the gap and above the vibrations, and the polarisability is by Clausius and Mossotti's relation. A single permittivity is a mean over directions, and the single index and the reflectance follow from the mean electronic permittivity. The principal indices are listed lowest first, and the birefringence is their spread.", "Tensors have x along a and y in the plane of a and b, and a Born tensor is that of the atom at its site's listed position, with a row for each direction of the field. An element's sites are numbered in the structure's order.", "The structure's stability wasn't tested in HSE06.", "The remaining notes are on the crystal's structure and ground state.", "The gap in r²SCAN is typically 20 to 30% too narrow, by our tests."], "values": {"electronic_permittivity": 3.55, "refractive_index": 1.88, "principal_refractive_indices": [1.883, 1.883, 1.886], "birefringence": 0.003, "reflectance_below_the_gap": 0.094, "electronic_polarisability_Å3_per_formula_unit": 12.5, "electronic_permittivity_tensor": [[3.55, 0, 0], [0, 3.55, 0], [0, 0, 3.56]], "born_charges_e": [{"site": "Y", "mean": 3.85, "tensor": [[4.01, 0.15, 0], [-0.34, 3.99, 0], [0, 0, 3.56]]}, {"site": "Se", "mean": 3.78, "tensor": [[3.83, 0, 0], [0, 3.83, 0], [0, 0, 3.67]]}, {"site": "O1", "mean": -2.44, "tensor": [[-2.64, 0, 0], [0, -2.64, 0.2], [0, 0.11, -2.05]]}, {"site": "O2", "mean": -1.65, "tensor": [[-1.62, 0.19, 0.4], [0.18, -1.65, -0.42], [0.37, -0.39, -1.67]]}]}, "structure": {"origin_choice": 2, "cell": {"a": 5.54, "c": 29.59}, "sites": [["Y", "16d", 0, 0.25, 0.0375], ["Se", "8a", 0, 0.25, 0.375], ["O", "16e", 0.2403, 0, 0.25], ["O", "32g", 0.1598, 0.0877, 0.8387]], "relaxed_in": "r²SCAN", "starting_structure": "a guess, made by putting other elements into another crystal's structure, and relaxing or resizing it with learned potentials"}, "ground_state": {"method": "r²SCAN", "program": "dft", "energy_above_hull_meV_per_atom": 0, "magnetic_order": "none"}, "run_times": {"this_property": ["HSE06 single point (36 atoms, 9 k-points): 11 s on 16 vCPUs (AMD EPYC).", "HSE06 DFPT permittivity and Born charges with their ground state (36 atoms, 9 k-points, further k-points of its own for the field's response): 61 s on 16 vCPUs (AMD EPYC).", "Together these used 19 vCPU-minutes."]}}